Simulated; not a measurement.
{"subject": "Segregation of N as an interstitial to the Σ5 (210)[001] symmetric tilt boundary of NiSi2 (fluorite)", "series": ["Guests as interstitials at the Σ5 (210)[001] symmetric tilt boundary of NiSi2 (fluorite), in which the guest changes", "N as an interstitial at the grain boundaries of NiSi2 (fluorite), in which the boundary changes"], "method": "Plane-wave PAW r²SCAN, at a cutoff of 510 eV, with no spin–orbit coupling, zero-point energy or entropy. The periodic cell has 252 sites and one guest for every 1.30 nm² of the boundary, 10.8 Å from its images. Its size is fixed, and its second boundary, whose atoms are held, is 12.9 Å away. The learned potential PET-MAD proposed forms at the boundary from 66 starts. r²SCAN relaxed 6 of those forms, mostly the likeliest to be lowest. The perfect crystal, in a cell of 96 sites, was searched likewise. Throughout, the perfect crystal included, the guest is an added atom. It may prefer another sort of site, which isn't compared here. A guest beside a vacancy wasn't tried, and a large one may lie lower there. Relaxations ran to 0.015 eV/Å, looser than the program's default, on 3 k-points with a Gaussian smearing of 0.25 eV. Each energy is a single point on 19 k-points, at a smearing of 0.15 eV, with a search for lower electronic states, extrapolated to no smearing. In those the program solves a few k-points and interpolates to the rest, which isn't its default, and the search's trials take a coarser mesh. The other cells' meshes are about as dense. The other methods are such single points on r²SCAN's lowest structures, scaled to their own volume of NiSi2: PBEsol (480 eV, lengths × 1.0007) and RPBE (480 eV, lengths × 1.0174). Neighbours are an element's atoms up to 1.25 times as far as its nearest. A segregation energy is a form's energy less that of the guest's lowest form in the perfect crystal, so a negative one means that the boundary binds it. Whether the guest would dissolve or precipitate isn't tested.", "known_errors": "In our tests on 6 cases in conducting compounds, twice the area moved the lowest segregation energy by 0.03 eV on average (3% of the mean size, and at most 0.05 eV), and the change in the work of separation by 0.02 eV on average (2% of the mean size, and at most 0.03 eV). Harder searches on other potentials found a form over 0.05 eV lower, in the bulk or at the boundary, in 1 of 20 random cases, and on the faces in 1 of 20. The wider cells were of NiAl, RuAl and TiN, the searches were in those, ZrN and TaN, and neither had a silicide or an antisite. An added guest in a conducting compound has many forms. ", "lab_check": "Too few measurements could be compared to pass or fail our segregation energies in conducting compounds. Against the only one, a loosely measured free energy in NiAl, r²SCAN bound the guest too strongly, by 438% of the measured size.", "clean_boundary": {"method": "r²SCAN", "crystal": "fluorite", "sigma": 5, "disorientation_deg": 36.87, "energy_J_m2": 0.953, "excess_volume_A": 0.22, "roomiest_hole_radius_A": 2.45, "roomiest_hole_radius_in_the_bulk_A": 2.33, "repeat_in_coincidence_cells": 2, "found_by": "A search of 6,243 trials on interatomic potentials, ranked by the learned PET-MAD, varied the grains' slide, the boundary's number of atoms and its repeat, at the crystal's composition. r²SCAN relaxed the lowest candidates, and this is the lowest of those that ended soundly, or the simplest that ties with it. Another form lies within 3% of its energy."}, "in_the_perfect_crystal": [{"form": "interstitial", "r²SCAN": {"nearest_site_of_the_clean_cell_A": 1.4, "guest_to_neighbours_A": {"Si": [1.67, 1.67], "Ni": [1.85]}, "guest_Voronoi_volume_A3": 11.2, "largest_move_of_the_host_A": 0.4, "guest_Bader_charge_e": -2.08}}, {"form": "interstitial", "r²SCAN": {"nearest_site_of_the_clean_cell_A": 1.32, "guest_to_neighbours_A": {"Si": [1.72, 1.78, 1.92], "Ni": [1.91]}, "guest_Voronoi_volume_A3": 9.9, "largest_move_of_the_host_A": 0.5, "guest_Bader_charge_e": -2.23, "above_the_lowest_eV": 0.18}}], "at_the_boundary": [{"form": "interstitial, 1.3 Å from the plane", "such_places_per_nm2": 1.54, "r²SCAN": {"nearest_site_of_the_clean_cell_A": 1.51, "guest_to_neighbours_A": {"Si": [1.78, 1.8, 1.8], "Ni": [2.07]}, "guest_Voronoi_volume_A3": 10.8, "largest_move_of_the_host_A": 0.39, "guest_Bader_charge_e": -2.29, "segregation_energy_eV": -2.69}}, {"form": "interstitial, 1.3 Å from the plane", "such_places_per_nm2": 1.54, "r²SCAN": {"nearest_site_of_the_clean_cell_A": 1.44, "guest_to_neighbours_A": {"Si": [1.79, 1.8, 1.81], "Ni": [2.02]}, "guest_Voronoi_volume_A3": 10.7, "largest_move_of_the_host_A": 0.59, "guest_Bader_charge_e": -2.27, "segregation_energy_eV": -2.0}}, {"form": "interstitial, 0.2 Å from the plane", "such_places_per_nm2": 1.54, "r²SCAN": {"nearest_site_of_the_clean_cell_A": 1.3, "guest_to_neighbours_A": {"Si": [1.79, 1.85, 1.89, 1.89]}, "guest_Voronoi_volume_A3": 10.3, "largest_move_of_the_host_A": 0.5, "guest_Bader_charge_e": -2.43, "segregation_energy_eV": -1.22}}, {"form": "interstitial, 1.1 Å from the plane", "such_places_per_nm2": 1.54, "r²SCAN": {"nearest_site_of_the_clean_cell_A": 1.56, "guest_to_neighbours_A": {"Si": [1.78, 1.81, 1.87], "Ni": [2.05]}, "guest_Voronoi_volume_A3": 10.3, "largest_move_of_the_host_A": 0.61, "guest_Bader_charge_e": -2.21, "segregation_energy_eV": -1.08}}, {"form": "interstitial, 0.5 Å from the plane", "such_places_per_nm2": 1.54, "r²SCAN": {"nearest_site_of_the_clean_cell_A": 1.11, "guest_to_neighbours_A": {"Si": [1.72, 1.75, 1.76]}, "guest_Voronoi_volume_A3": 12.2, "largest_move_of_the_host_A": 0.72, "guest_Bader_charge_e": -2.36, "segregation_energy_eV": -1.08}}, {"form": "interstitial, 1.0 Å from the plane", "such_places_per_nm2": 1.54, "r²SCAN": {"nearest_site_of_the_clean_cell_A": 1.61, "guest_to_neighbours_A": {"Si": [1.77, 1.8, 2.0], "Ni": [2.06]}, "guest_Voronoi_volume_A3": 10.4, "largest_move_of_the_host_A": 0.56, "guest_Bader_charge_e": -2.15, "segregation_energy_eV": -1.03}}], "lowest_form": {"segregation_energy_eV": {"r²SCAN": -2.69, "PBEsol": -2.44, "RPBE": -2.26}, "agreement": "The methods agree on the sign. In r²SCAN, PBEsol and RPBE the boundary binds the guest. They span 0.43 eV, or 16% of the largest."}, "cohesion": {"method": "The cell is parted at the weakest cut that was found for the clean boundary (others may be as weak) by 13 Å of vacuum, with a dipole correction, and relaxed. The change in the work of separation is the guest's energy on the faces less that in its lowest form at the boundary (Rice and Wang's measure), so a positive one strengthens it and a negative one embrittles it. This is ideal brittle parting, with no plasticity, and it matters only as far as the guest gathers there. r²SCAN relaxed 3 of the potential's forms on the faces.", "lab_check": "Too few measurements could be compared to pass or fail our changes to cohesion in conducting compounds. r²SCAN had the right sign for 0 of 2 guests that mechanical tests find to strengthen NiAl's boundaries, or for 2 of 2 with the guest left where the cut finds it. No other compound was checked.", "with_the_guest_in_its_lowest_form_on_or_just_under_either_face": {"form": "added, in the outermost plane of a face that ends in Si", "r²SCAN": {"guest_to_neighbours_A": {"Si": [1.76, 1.76, 1.81]}, "largest_move_of_the_host_A": 0.3, "guest_Bader_charge_e": -2.33, "change_in_work_function_eV": -0.01, "segregation_energy_eV": -2.76}, "change_in_work_of_separation_eV_per_guest": {"r²SCAN": -0.06, "PBEsol": -0.22, "RPBE": -0.29}, "at_this_coverage": {"r²SCAN": {"J_m2": -0.01, "percent_of_the_clean_work": -0.3}}, "agreement": "The methods agree on the sign. In r²SCAN, PBEsol and RPBE it lowers the work of separation of the boundary. They span 0.23 eV, or 79% of the largest."}, "with_the_guest_left_where_that_cut_finds_it": {"form": "added, 1.2 Å beneath the outermost plane of a face that ends in Si, though open to the vacuum", "r²SCAN": {"guest_to_neighbours_A": {"Si": [1.76, 1.79, 1.8]}, "largest_move_of_the_host_A": 0.41, "guest_Bader_charge_e": -2.31, "change_in_work_function_eV": 0.0, "segregation_energy_eV": -2.46}, "change_in_work_of_separation_eV_per_guest": {"r²SCAN": 0.23, "PBEsol": 0.05, "RPBE": 0.03}, "at_this_coverage": {"r²SCAN": {"J_m2": 0.03, "percent_of_the_clean_work": 1.3}}, "agreement": "In r²SCAN it raises the work of this parting, which isn't the easiest. In PBEsol and RPBE the value is within 0.05 eV of zero. They span 0.20 eV, or 87% of the largest."}}, "structure": {"about": "The lowest form at the boundary, relaxed in r²SCAN, in Å, from the guest outwards. The boundary is normal to z.", "cell": [[10.772, 0.0, 0.0], [5.386, 12.044, 0.0], [0.0, 0.0, 25.739]], "atoms": "N 0.00 0.00 0.00; Si -1.43 0.59 -0.88; Si 1.27 0.80 -0.99; Si 0.94 -1.53 0.18; Ni -0.06 0.41 2.03; Si -1.40 2.23 1.54; Ni -0.13 1.37 -2.72; Ni 2.61 -1.03 -1.37; Si 1.20 2.39 1.64; Si -1.36 -1.43 2.61; Si 1.45 -1.50 2.52; Ni -2.85 -1.10 -1.37; Si 1.25 -0.42 -3.20; Si -2.87 -1.78 0.79; Si -1.50 -0.46 -3.16; Ni 2.44 2.53 -0.31; Ni -0.03 -3.56 -0.32; Ni -2.67 2.41 -0.32; Si 1.25 -2.84 -2.03; Si -1.45 -2.86 -1.94; Si 1.18 3.21 -2.04; Si -1.44 3.16 -2.06; Si 3.94 0.78 -0.68; Si 1.26 0.87 3.82; Si -1.49 0.87 3.76; Si -1.51 -3.77 1.39; Si -4.20 0.64 -0.65; Si 1.37 -3.89 1.45; Si 4.12 -1.51 0.35; Ni -0.11 -2.20 -3.82; Ni -0.08 -3.35 3.20; Si 3.90 2.22 1.42; Si 1.37 4.51 0.39; Si -1.67 4.42 0.25; Si -4.17 2.23 1.39; Ni 3.92 -1.51 2.62; Ni 2.72 2.56 3.33; Si 1.25 2.03 -4.41; Si 3.93 -0.42 -3.18; Si -1.49 2.01 -4.42; Ni -2.84 2.70 3.27; Ni -0.13 4.99 -1.33; Si -4.18 -0.44 -3.11; Ni 2.49 -0.95 4.50; Si 3.92 -2.82 -2.04; Si -1.20 4.45 2.58; Ni -2.88 -0.94 4.33; Si -4.45 -1.45 2.58; Ni 1.25 4.50 2.66; Si 3.96 0.65 3.58; Si 3.90 3.21 -1.94; Ni 5.25 0.33 1.38; Si -4.20 -2.84 -1.97; Ni 2.59 0.22 -4.96; Si -1.49 -5.37 -0.64; Si -4.22 0.85 3.61; Si 1.31 -5.43 -0.62; Ni -2.85 0.19 -4.93; Ni -0.16 1.47 5.56; Si -4.13 -3.78 1.40; Si -1.48 -2.73 4.93; Si 1.18 -2.74 5.01; Ni 2.56 -4.68 -2.53; Si 1.23 -1.57 -5.59; Ni 5.25 1.36 -2.50; Ni 2.56 3.84 -3.81; Si -1.48 -1.59 -5.60; Ni -2.81 -4.68 -2.50; Si 1.22 3.31 4.90; Si 1.23 -4.04 -4.33; Si -1.49 -4.02 -4.30; Ni -2.81 3.82 -3.82; Si 3.92 2.02 -4.29; Si -1.52 3.28 5.05; Si 1.17 -0.31 6.19; Si -4.18 2.00 -4.30; Si -1.53 -0.31 6.14; Si 3.65 4.58 2.60; Si -1.51 -5.15 3.59; Si 1.27 -5.20 3.63; Ni -2.82 -5.70 1.40; Si 1.21 5.62 -3.15; Si -1.46 5.61 -3.15; Ni -5.61 -3.52 -0.32; Ni -0.08 2.65 -6.15; Ni 2.74 -5.89 1.64; Si 5.18 4.19 0.79; Si -4.12 -5.26 -0.68; Ni -0.22 5.08 4.51; Si 3.92 -2.72 4.88; Si -1.46 0.83 -6.70; Si 1.24 0.84 -6.76; Si 3.93 -1.56 -5.60; Si -4.18 -2.76 4.98; Ni -5.51 -2.20 -3.85; Ni -0.21 -2.11 6.78; Si -4.19 -1.56 -5.62; Si 3.95 3.30 5.02; Si -4.15 -4.02 -4.30; Ni -5.42 -3.49 3.25; Si 1.23 4.47 -5.59; Si -1.47 4.45 -5.58; Si 3.90 -0.31 6.17; Ni 5.30 4.93 -1.32; Si -4.18 -0.34 6.14; Ni 2.61 -3.40 -6.09; Ni -0.12 -0.92 -7.39; Si 3.94 5.58 -3.08; Ni -2.84 -3.39 -6.10; Ni 2.54 -4.57 5.47; Si 6.65 3.15 -1.92; Ni -0.14 -5.82 -4.91; Ni -2.81 -4.58 5.42; Si -4.13 -5.37 3.58; Si 1.20 2.12 7.32; Ni 5.27 1.43 5.45; Si -1.52 2.11 7.33; Si 3.89 0.86 -6.77; Si -4.20 0.84 -6.72; Si -6.98 -3.66 1.55; Si 3.89 4.47 -5.59; Ni 2.56 3.92 6.79; Si 1.18 -3.92 7.28; Ni 2.55 0.33 7.96; Ni -2.90 3.92 6.81; Si 1.23 -2.75 -7.85; Si -1.52 -3.95 7.28; Ni -2.86 0.30 7.94; Ni 5.23 2.64 -6.09; Si 1.21 5.72 6.17; Ni 5.23 5.13 4.32; Si 6.71 4.57 2.57; Si 3.90 2.08 7.29; Si 1.23 -5.19 -6.68; Si -1.53 5.72 6.20; Si -1.51 -2.77 -7.99; Si -1.49 -5.19 -6.71; Si -1.48 3.28 -7.87; Si -4.21 2.07 7.30; Si 1.21 3.28 -7.96; Si 1.18 -1.46 8.54; Si -6.95 -5.29 -0.65; Si -1.52 -1.48 8.56; Si 6.57 3.31 4.98; Ni -2.77 1.48 -8.37; Ni -5.53 -2.12 6.78; Si -6.86 -4.03 -4.32; Ni 2.56 1.47 -8.57; Si 6.59 5.57 -3.11; Si 3.90 5.71 6.13; Si 3.89 -2.76 -7.94; Si -4.17 -3.94 7.27; Si -1.50 -0.29 -9.16; Si 1.15 -0.28 -9.23; Ni -5.57 -0.90 -7.45; Si -4.21 -2.74 -7.89; Si -6.86 -5.20 3.69; Ni 2.52 5.13 -7.44; Si 3.87 3.29 -7.89; Ni -2.82 5.10 -7.38; Ni -5.51 -5.81 -4.94; Ni -0.17 2.73 9.07; Si -4.20 -5.16 -6.75; Ni -0.07 -4.54 -8.36; Si 3.89 -1.48 8.57; Si -4.20 -1.50 8.58; Si 6.60 4.44 -5.58; Ni -0.16 -5.71 7.93; Si 1.20 4.55 8.57; Si -1.50 4.56 8.55; Si 1.20 0.97 9.76; Si -1.51 0.93 9.72; Ni 2.52 -3.30 9.04; Ni -2.85 -3.33 9.06; Si 3.92 -0.32 -9.29; Ni 2.49 -2.13 -9.67; Si -4.24 -0.12 -9.30; Ni -2.95 -1.99 -9.59; Ni -0.15 -0.83 10.32; Ni -0.20 3.89 -9.67; Si 3.88 4.53 8.59; Si 1.05 2.00 -10.32; Si 3.86 0.94 9.79; Si -4.19 0.91 9.73; Si 6.56 5.72 6.13; Si -1.76 2.08 -10.30; Si -6.89 -3.92 7.28; Ni 5.23 2.69 9.07; Si 6.57 3.25 -7.99; Si -6.84 -5.18 -6.75; Si 1.22 5.71 -9.27; Si -1.55 5.73 -9.22; Si 1.18 -5.09 9.72; Si 0.93 -3.94 -10.30; Ni -1.53 -3.97 -10.22; Si -1.50 -5.10 9.73; Ni -5.52 -4.55 -8.57; Ni -0.30 0.33 -11.17; Si 1.17 -2.66 10.83; Ni -5.53 -5.69 7.96; Ni -4.22 2.05 -10.22; Si -1.48 -2.70 10.84; Si 4.17 1.98 -10.28; Si -1.53 3.37 10.84; Si 1.17 3.36 10.94; Si -1.43 -1.82 -11.30; Si 1.04 -1.64 -11.42; Ni 5.12 4.03 -9.59; Si 3.84 5.91 -9.30; Si 6.55 4.54 8.57; Si -3.91 -4.04 -10.28; Ni -5.55 -0.85 10.37; Si -4.22 -5.07 9.79; Ni 2.53 5.18 10.37; Si 3.85 -2.67 10.92; Ni -2.85 5.20 10.32; Ni 2.51 1.58 11.55; Ni -2.85 1.54 11.53; Si -4.18 -2.70 10.93; Si 3.89 3.32 10.93; Si 3.93 -1.71 -11.48; Si 1.11 -0.11 12.23; Si -1.41 -0.22 12.20; Si 1.23 4.31 -11.48; Si -4.21 -1.70 -11.46; Si -1.65 4.38 -11.42; Ni -0.15 -4.48 11.53; Si 2.62 2.33 -12.08; Ni 5.25 0.21 -11.49; Si 6.58 5.74 -9.16; Ni 2.40 -5.70 -11.17; Si 3.91 -0.16 12.22; Si -1.30 2.06 -12.60; Si 3.87 4.32 -11.46; Si -4.23 -0.25 12.18; Ni 2.44 -1.98 12.55; Si -6.88 -5.05 9.75; Ni -2.74 -2.00 12.54; Si -7.03 -4.03 -10.32; Si 6.60 3.33 10.85; Ni -2.83 -5.81 -11.49; Ni -0.25 4.04 12.55; Si -1.65 -3.98 -12.49; Si 1.39 -3.96 -12.60; Si -4.34 2.04 -12.49; Ni -5.57 -4.44 11.55; Si 1.21 5.86 12.22; Si -1.58 5.91 12.23; Si -5.46 -3.69 -12.08; Si 6.65 4.20 -11.30; Si 3.84 5.77 12.18; Ni 5.33 4.02 12.54; Si 6.67 5.80 12.20"}, "run_times": ["relaxations with the learned potential PET-MAD, which propose the guest's sites, 3 runs (96 to 252 atoms): 152 to 559 s each on 16 vCPUs (Intel Xeon).", "r²SCAN relaxation, 5 runs (96 to 97 atoms): 94 to 296 s each on 8 vCPUs (AMD EPYC, Intel Xeon).", "r²SCAN single point, with a search for lower electronic states, in the DFT code, 3 runs (96 to 97 atoms): 388 to 599 s each on 8 vCPUs (AMD EPYC).", "PBEsol stresses of the perfect crystal, for its lattice, in the DFT code (3 atoms): 6 s on 16 vCPUs (AMD EPYC).", "PBEsol single point, with a search for lower electronic states, in the DFT code, 2 runs (96 to 97 atoms): 231 to 238 s each on 8 vCPUs (AMD EPYC, Intel Xeon).", "RPBE stresses of the perfect crystal, for its lattice, in the DFT code (3 atoms): 6 s on 16 vCPUs (AMD EPYC).", "RPBE single point, with a search for lower electronic states, in the DFT code, 2 runs (96 to 97 atoms): 277 to 299 s each on 8 vCPUs (AMD EPYC).", "r²SCAN relaxation, 6 runs (252 to 253 atoms): 12 to 26 s each on one H200.", "r²SCAN relaxation, 13 runs (252 to 253 atoms): 200 to 497 s each on 16 vCPUs (AMD EPYC).", "r²SCAN single point, with a search for lower electronic states, in the DFT code, 7 runs (252 to 253 atoms): 909 to 1,270 s each on 32 vCPUs (AMD EPYC, Intel Xeon).", "PBEsol single point, with a search for lower electronic states, in the DFT code, 5 runs (252 to 253 atoms): 30 to 62 s each on one H200.", "RPBE single point, with a search for lower electronic states, in the DFT code, 4 runs (252 to 253 atoms): 38 to 62 s each on one H200.", "RPBE single point, with a search for lower electronic states, in the DFT code (252 atoms): 37 s on one H100.", "r²SCAN single point, with a search for lower electronic states, in the DFT code, 3 runs (252 to 253 atoms): 95 to 98 s each on one H200."]}